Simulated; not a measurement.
{"material": "amorphous Sc₀.₆Al₀.₄O₁.₅ on 4H-SiC", "family": "amorphous insulators on GaN and silicon carbide", "design": {"channel": "4H-SiC", "host": "Sc", "guest": "Al", "share": 0.4, "nitrogen": 0}, "what": "one periodic stack of amorphous Sc₀.₆Al₀.₄O₁.₅ and 4H-SiC(0001), with two interfaces", "formula": "Al17Sc25C120H24O75Si120", "method": "Quenched from the melt with the learned potential PET-MAD, and partly relaxed in r²SCAN with the channel's inner planes held. The barriers use this stack's line-up, HSE06 edges for the channel, and dielectric-dependent PBE0 edges for the vibrating glass. The channel is two mirrored halves, whose backs are capped with hydrogen and face each other across a gap.", "check_against_measurements": {"summary": "Barriers for holes were compared with 18 photoemission values from three groups, mostly of simple oxides on GaN. A change of insulator within one group's values was 0.63 eV off, against 1.03 eV for predicting no change, but among the metal oxides alone it was hardly better than predicting no change. Barriers for electrons failed the same check (1.6 eV off, no better than no change), and oxynitrides, the interface's own dipole and the other properties are unchecked.", "properties": {"barrier for holes": {"bar": "missed, with an error in a change of 0.63 eV, where 0.5 was allowed and predicting no change gives 1.03", "least_change_taken_as_resolved": "0.65 eV"}}, "failed": {"barrier for electrons": "an error in a change of 1.63 eV, against a bar of 0.50 and 1.60 for predicting no change"}}, "known_limit": "Against 12 measured cases on GaN and SiC, ten of this method's conduction edges were within about 0.8 eV, as often high as low. MgO's was about 3 eV too low, and that of an oxide of Al and Ti 1.5 eV too high. So a change in the barrier for electrons between insulators was no better than predicting none.", "caveats": ["By our own rule, a cell is partly crystallised if its cations' strongest Bragg peak is over half a perfect crystal's. Glassy ones have 0.15 to 0.4 of it, and some lie between.", "The hybrid's gaps of these glasses can miss those of real films by about 2 eV either way. Silica's is 9.9 eV against a measured 8.9 (Afanas'ev and Stesmans, 2000), and MgO's barriers on GaN are 2.3 eV for holes and 0.1 for electrons, against a measured 1.2 and 2.8 (Supardan and colleagues, 2019)."], "quench_ps": 13.8, "partly_crystallised": false, "strongest_bragg_peak_of_the_cations": 0.356, "barriers_ev": {"electrons": 1.118, "holes": 2.197}, "r2scan_gap_at_one_k_point_ev": 2.819, "largest_force_left_ev_angstrom": 0.095, "structure_from_learned_potential": {"lattice_angstrom": [[9.228, 5.328, 0.0], [-9.228, 5.328, 0.0], [0.0, 0.0, 44.28]], "sites_fractional": [["Si", 0.9987, 0.5015, 0.6204], ["Si", 0.1653, 0.8356, 0.6191], ["Si", 0.0012, 0.0024, 0.6204], ["Si", 0.1656, 0.3373, 0.6194], ["Si", 0.3356, 0.6732, 0.6206], ["Si", 0.331, 0.1694, 0.6172], ["Si", 0.5019, 0.5063, 0.6184], ["Si", 0.6647, 0.8369, 0.621], ["Si", 0.5, 0.0053, 0.6187], ["Si", 0.6648, 0.3338, 0.6171], ["Si", 0.8308, 0.6666, 0.6183], ["Si", 0.8337, 0.1692, 0.6195], ["C", 0.1672, 0.669, 0.606], ["C", 0.3321, 0.0019, 0.6045], ["C", 0.1651, 0.1701, 0.6047], ["C", 0.3342, 0.5052, 0.6057], ["C", 0.5001, 0.8378, 0.6054], ["C", 0.4983, 0.3372, 0.6041], ["C", 0.6667, 0.6719, 0.6049], ["C", 0.8331, 0.0004, 0.6061], ["C", 0.6664, 0.1683, 0.6042], ["C", 0.8331, 0.501, 0.6045], ["C", 0.9986, 0.834, 0.6052], ["C", 0.9998, 0.3364, 0.6052], ["Si", 0.1669, 0.6669, 0.5627], ["Si", 0.333, 0.9999, 0.5619], ["Si", 0.1659, 0.1672, 0.5621], ["Si", 0.3334, 0.5011, 0.5624], ["Si", 0.5001, 0.834, 0.5625], ["Si", 0.4995, 0.3341, 0.5616], ["Si", 0.6667, 0.668, 0.5621], ["Si", 0.8332, 0.9996, 0.5628], ["Si", 0.6667, 0.1667, 0.5618], ["Si", 0.8338, 0.5001, 0.562], ["Si", 0.9996, 0.8334, 0.5623], ["Si", 0.9999, 0.334, 0.5624], ["C", 0.1667, 0.5, 0.5479], ["C", 0.3333, 0.8333, 0.5479], ["C", 0.1667, 1.0, 0.5479], ["C", 0.3333, 0.3333, 0.5479], ["C", 0.5, 0.6667, 0.5479], ["C", 0.5, 0.1667, 0.5479], ["C", 0.6667, 0.5, 0.5479], ["C", 0.8333, 0.8333, 0.5479], ["C", 0.6667, 1.0, 0.5479], ["C", 0.8333, 0.3333, 0.5479], ["C", 0.0, 0.6667, 0.5479], ["C", 0.0, 0.1667, 0.5479], ["Si", 0.1667, 0.5, 0.5052], ["Si", 0.3333, 0.8333, 0.5052], ["Si", 0.1667, 1.0, 0.5052], ["Si", 0.3333, 0.3333, 0.5052], ["Si", 0.5, 0.6667, 0.5052], ["Si", 0.5, 0.1667, 0.5052], ["Si", 0.6667, 0.5, 0.5052], ["Si", 0.8333, 0.8333, 0.5052], ["Si", 0.6667, 1.0, 0.5052], ["Si", 0.8333, 0.3333, 0.5052], ["Si", 0.0, 0.6667, 0.5052], ["Si", 0.0, 0.1667, 0.5052], ["C", 0.1667, 0.6667, 0.4909], ["C", 0.3333, 0.0, 0.4909], ["C", 0.1667, 0.1667, 0.4909], ["C", 0.3333, 0.5, 0.4909], ["C", 0.5, 0.8333, 0.4909], ["C", 0.5, 0.3333, 0.4909], ["C", 0.6667, 0.6667, 0.4909], ["C", 0.8333, 0.0, 0.4909], ["C", 0.6667, 0.1667, 0.4909], ["C", 0.8333, 0.5, 0.4909], ["C", 0.0, 0.8333, 0.4909], ["C", 0.0, 0.3333, 0.4909], ["Si", 0.1667, 0.6667, 0.4483], ["Si", 0.3333, 0.0, 0.4483], ["Si", 0.1667, 0.1667, 0.4483], ["Si", 0.3333, 0.5, 0.4483], ["Si", 0.5, 0.8333, 0.4483], ["Si", 0.5, 0.3333, 0.4483], ["Si", 0.6667, 0.6667, 0.4483], ["Si", 0.8333, 0.0, 0.4483], ["Si", 0.6667, 0.1667, 0.4483], ["Si", 0.8333, 0.5, 0.4483], ["Si", 0.0, 0.8333, 0.4483], ["Si", 0.0, 0.3333, 0.4483], ["C", 1.0, 0.5, 0.4342], ["C", 0.1667, 0.8333, 0.4342], ["C", 0.0, 0.0, 0.4342], ["C", 0.1667, 0.3333, 0.4342], ["C", 0.3333, 0.6667, 0.4342], ["C", 0.3333, 0.1667, 0.4342], ["C", 0.5, 0.5, 0.4342], ["C", 0.6667, 0.8333, 0.4342], ["C", 0.5, 1.0, 0.4342], ["C", 0.6667, 0.3333, 0.4342], ["C", 0.8333, 0.6667, 0.4342], ["C", 0.8333, 0.1667, 0.4342], ["Si", 1.0, 0.5, 0.3914], ["Si", 0.1667, 0.8333, 0.3914], ["Si", 0.0, 0.0, 0.3914], ["Si", 0.1667, 0.3333, 0.3914], ["Si", 0.3333, 0.6667, 0.3914], ["Si", 0.3333, 0.1667, 0.3914], ["Si", 0.5, 0.5, 0.3914], ["Si", 0.6667, 0.8333, 0.3914], ["Si", 0.5, 1.0, 0.3914], ["Si", 0.6667, 0.3333, 0.3914], ["Si", 0.8333, 0.6667, 0.3914], ["Si", 0.8333, 0.1667, 0.3914], ["C", 0.1667, 0.6667, 0.3772], ["C", 0.3333, 0.0, 0.3772], ["C", 0.1667, 0.1667, 0.3772], ["C", 0.3333, 0.5, 0.3772], ["C", 0.5, 0.8333, 0.3772], ["C", 0.5, 0.3333, 0.3772], ["C", 0.6667, 0.6667, 0.3772], ["C", 0.8333, 0.0, 0.3772], ["C", 0.6667, 0.1667, 0.3772], ["C", 0.8333, 0.5, 0.3772], ["C", 0.0, 0.8333, 0.3772], ["C", 0.0, 0.3333, 0.3772], ["H", 0.1667, 0.6667, 0.353], ["H", 0.3333, 0.0, 0.353], ["H", 0.1667, 0.1667, 0.353], ["H", 0.3333, 0.5, 0.353], ["H", 0.5, 0.8333, 0.353], ["H", 0.5, 0.3333, 0.353], ["H", 0.6667, 0.6667, 0.353], ["H", 0.8333, 0.0, 0.353], ["H", 0.6667, 0.1667, 0.353], ["H", 0.8333, 0.5, 0.353], ["H", 0.0, 0.8333, 0.353], ["H", 0.0, 0.3333, 0.353], ["Si", 0.0002, 0.4994, 0.9994], ["Si", 0.1669, 0.8349, 0.9999], ["Si", 0.003, 0.0042, 0.0009], ["Si", 0.1663, 0.3312, 0.9997], ["Si", 0.331, 0.6681, 0.9997], ["Si", 0.3296, 0.1662, 0.9992], ["Si", 0.4998, 0.5021, 0.9997], ["Si", 0.6681, 0.8318, 0.0013], ["Si", 0.4995, 0.0014, 0.9991], ["Si", 0.6656, 0.3285, 0.999], ["Si", 0.8316, 0.6615, 0.0016], ["Si", 0.8292, 0.1634, 0.0001], ["C", 0.1648, 0.666, 0.0142], ["C", 0.3345, 0.0015, 0.0139], ["C", 0.1675, 0.1689, 0.0153], ["C", 0.3319, 0.5008, 0.0131], ["C", 0.4995, 0.8339, 0.0132], ["C", 0.5002, 0.3341, 0.0126], ["C", 0.6657, 0.6648, 0.0151], ["C", 0.8332, 1.0, 0.0146], ["C", 0.6643, 0.1641, 0.0142], ["C", 0.8328, 0.4955, 0.0141], ["C", 0.9989, 0.833, 0.0135], ["C", 0.9989, 0.3315, 0.013], ["Si", 0.1662, 0.6664, 0.0568], ["Si", 0.3339, 0.0006, 0.0566], ["Si", 0.1671, 0.1673, 0.0573], ["Si", 0.333, 0.5001, 0.0566], ["Si", 0.4997, 0.8338, 0.0566], ["Si", 0.5002, 0.3336, 0.0562], ["Si", 0.6663, 0.6661, 0.0574], ["Si", 0.8335, 0.0003, 0.0571], ["Si", 0.6658, 0.166, 0.0569], ["Si", 0.8333, 0.4989, 0.0569], ["Si", 0.0001, 0.8335, 0.0567], ["Si", 0.9999, 0.3329, 0.0565], ["C", 0.1667, 0.5, 0.071], ["C", 0.3333, 0.8333, 0.071], ["C", 0.1667, 1.0, 0.071], ["C", 0.3333, 0.3333, 0.071], ["C", 0.5, 0.6667, 0.071], ["C", 0.5, 0.1667, 0.071], ["C", 0.6667, 0.5, 0.071], ["C", 0.8333, 0.8333, 0.071], ["C", 0.6667, 1.0, 0.071], ["C", 0.8333, 0.3333, 0.071], ["C", 0.0, 0.6667, 0.071], ["C", 0.0, 0.1667, 0.071], ["Si", 0.1667, 0.5, 0.1137], ["Si", 0.3333, 0.8333, 0.1137], ["Si", 0.1667, 1.0, 0.1137], ["Si", 0.3333, 0.3333, 0.1137], ["Si", 0.5, 0.6667, 0.1137], ["Si", 0.5, 0.1667, 0.1137], ["Si", 0.6667, 0.5, 0.1137], ["Si", 0.8333, 0.8333, 0.1137], ["Si", 0.6667, 1.0, 0.1137], ["Si", 0.8333, 0.3333, 0.1137], ["Si", 0.0, 0.6667, 0.1137], ["Si", 0.0, 0.1667, 0.1137], ["C", 0.1667, 0.6667, 0.128], ["C", 0.3333, 0.0, 0.128], ["C", 0.1667, 0.1667, 0.128], ["C", 0.3333, 0.5, 0.128], ["C", 0.5, 0.8333, 0.128], ["C", 0.5, 0.3333, 0.128], ["C", 0.6667, 0.6667, 0.128], ["C", 0.8333, 0.0, 0.128], ["C", 0.6667, 0.1667, 0.128], ["C", 0.8333, 0.5, 0.128], ["C", 0.0, 0.8333, 0.128], ["C", 0.0, 0.3333, 0.128], ["Si", 0.1667, 0.6667, 0.1706], ["Si", 0.3333, 0.0, 0.1706], ["Si", 0.1667, 0.1667, 0.1706], ["Si", 0.3333, 0.5, 0.1706], ["Si", 0.5, 0.8333, 0.1706], ["Si", 0.5, 0.3333, 0.1706], ["Si", 0.6667, 0.6667, 0.1706], ["Si", 0.8333, 0.0, 0.1706], ["Si", 0.6667, 0.1667, 0.1706], ["Si", 0.8333, 0.5, 0.1706], ["Si", 0.0, 0.8333, 0.1706], ["Si", 0.0, 0.3333, 0.1706], ["C", 1.0, 0.5, 0.1847], ["C", 0.1667, 0.8333, 0.1847], ["C", 0.0, 0.0, 0.1847], ["C", 0.1667, 0.3333, 0.1847], ["C", 0.3333, 0.6667, 0.1847], ["C", 0.3333, 0.1667, 0.1847], ["C", 0.5, 0.5, 0.1847], ["C", 0.6667, 0.8333, 0.1847], ["C", 0.5, 1.0, 0.1847], ["C", 0.6667, 0.3333, 0.1847], ["C", 0.8333, 0.6667, 0.1847], ["C", 0.8333, 0.1667, 0.1847], ["Si", 1.0, 0.5, 0.2274], ["Si", 0.1667, 0.8333, 0.2274], ["Si", 0.0, 0.0, 0.2274], ["Si", 0.1667, 0.3333, 0.2274], ["Si", 0.3333, 0.6667, 0.2274], ["Si", 0.3333, 0.1667, 0.2274], ["Si", 0.5, 0.5, 0.2274], ["Si", 0.6667, 0.8333, 0.2274], ["Si", 0.5, 1.0, 0.2274], ["Si", 0.6667, 0.3333, 0.2274], ["Si", 0.8333, 0.6667, 0.2274], ["Si", 0.8333, 0.1667, 0.2274], ["C", 0.1667, 0.6667, 0.2417], ["C", 0.3333, 0.0, 0.2417], ["C", 0.1667, 0.1667, 0.2417], ["C", 0.3333, 0.5, 0.2417], ["C", 0.5, 0.8333, 0.2417], ["C", 0.5, 0.3333, 0.2417], ["C", 0.6667, 0.6667, 0.2417], ["C", 0.8333, 0.0, 0.2417], ["C", 0.6667, 0.1667, 0.2417], ["C", 0.8333, 0.5, 0.2417], ["C", 0.0, 0.8333, 0.2417], ["C", 0.0, 0.3333, 0.2417], ["H", 0.1667, 0.6667, 0.2659], ["H", 0.3333, 0.0, 0.2659], ["H", 0.1667, 0.1667, 0.2659], ["H", 0.3333, 0.5, 0.2659], ["H", 0.5, 0.8333, 0.2659], ["H", 0.5, 0.3333, 0.2659], ["H", 0.6667, 0.6667, 0.2659], ["H", 0.8333, 0.0, 0.2659], ["H", 0.6667, 0.1667, 0.2659], ["H", 0.8333, 0.5, 0.2659], ["H", 0.0, 0.8333, 0.2659], ["H", 0.0, 0.3333, 0.2659], ["O", 0.8269, 0.1641, 0.6556], ["Sc", 0.8805, 0.0836, 0.8158], ["O", 0.347, 0.5236, 0.7022], ["O", 0.1733, 0.3486, 0.6563], ["O", 0.7744, 0.8478, 0.8642], ["O", 0.356, 0.5415, 0.907], ["O", 0.5206, 0.7472, 0.769], ["Al", 0.6774, 0.1545, 0.9372], ["O", 0.1054, 0.9192, 0.8715], ["Sc", 0.6879, 0.034, 0.685], ["O", 0.6452, 0.3297, 0.6539], ["O", 0.8129, 0.6377, 0.9648], ["Al", 0.3272, 0.8386, 0.9458], ["O", 0.1541, 0.182, 0.8474], ["O", 0.3229, 0.6792, 0.9621], ["O", 0.967, 0.9546, 0.8154], ["O", 0.5993, 0.5008, 0.7628], ["Al", 0.6986, 0.6848, 0.9445], ["O", 0.6256, 0.0634, 0.7668], ["Sc", 0.8713, 0.309, 0.8721], ["Sc", 0.2946, 0.649, 0.8751], ["O", 0.3278, 0.8673, 0.7487], ["O", 0.3296, 0.1651, 0.6548], ["Al", 0.6793, 0.951, 0.8699], ["O", 0.4938, 0.4, 0.8533], ["Sc", 0.9875, 0.5818, 0.8271], ["Sc", 0.8407, 0.998, 0.9361], ["O", 0.1453, 0.6988, 0.8557], ["Sc", 0.3081, 0.3616, 0.8676], ["O", 0.4941, 0.8054, 0.8644], ["O", 0.1431, 0.6546, 0.7055], ["Al", 0.2436, 0.7922, 0.7837], ["O", 0.4152, 0.1995, 0.7543], ["O", 0.3937, 0.8759, 0.8085], ["O", 0.7927, 0.3856, 0.7578], ["O", 0.8004, 0.7919, 0.7606], ["O", 0.804, 0.5185, 0.8553], ["O", 0.0396, 0.8614, 0.7061], ["O", 0.02, 0.004, 0.6567], ["O", 0.3106, 0.1664, 0.9632], ["Sc", 0.325, 0.3419, 0.6843], ["Sc", 0.3142, 0.8274, 0.6897], ["Al", 0.4952, 0.1695, 0.678], ["O", 0.0731, 0.4514, 0.8951], ["O", 0.5005, 0.0192, 0.6564], ["O", 0.0318, 0.1242, 0.9133], ["Sc", 0.7812, 0.6765, 0.8823], ["O", 0.6857, 0.0208, 0.9099], ["Al", 0.6179, 0.67, 0.7506], ["O", 0.6659, 0.9741, 0.8238], ["O", 0.8086, 0.1472, 0.9629], ["O", 0.7671, 0.3054, 0.9116], ["O", 0.8903, 0.6546, 0.7958], ["O", 0.8145, 0.6445, 0.6552], ["Al", 0.6351, 0.3657, 0.8453], ["Sc", 0.8387, 0.4909, 0.9342], ["O", 0.5029, 0.8481, 0.7081], ["O", 0.8165, 0.8181, 0.9183], ["Sc", 0.4935, 0.7716, 0.8185], ["Al", 0.1132, 0.7726, 0.8887], ["O", 0.1651, 0.8436, 0.6566], ["Al", 0.509, 0.8921, 0.7487], ["O", 0.5107, 0.5267, 0.9623], ["Sc", 0.1328, 0.4731, 0.6902], ["O", 0.8129, 0.0421, 0.7201], ["O", 0.8651, 0.1202, 0.8617], ["O", 0.6347, 0.5452, 0.9144], ["O", 0.4972, 0.9985, 0.9598], ["Al", 0.1768, 0.1772, 0.9406], ["O", 0.9444, 0.6588, 0.9055], ["Sc", 0.426, 0.3138, 0.7899], ["O", 0.2635, 0.7818, 0.9093], ["Sc", 0.9879, 0.0233, 0.8748], ["O", 0.516, 0.5164, 0.6563], ["O", 0.3183, 0.2867, 0.912], ["O", 0.6344, 0.1775, 0.7065], ["Sc", 0.9706, 0.6553, 0.6874], ["O", 0.5048, 0.3362, 0.6959], ["O", 0.0153, 0.03, 0.9646], ["Al", 0.7517, 0.497, 0.7803], ["O", 0.0019, 0.5087, 0.6574], ["O", 0.3482, 0.6865, 0.6582], ["O", 0.0475, 0.0098, 0.7554], ["O", 0.1469, 0.6082, 0.7928], ["O", 0.6463, 0.8339, 0.6584], ["Sc", 0.8736, 0.8929, 0.7207], ["O", 0.3296, 0.0233, 0.6988], ["Sc", 0.1815, 0.0147, 0.8292], ["Sc", 0.1475, 0.4286, 0.8046], ["O", 0.1832, 0.8415, 0.9636], ["O", 0.7782, 0.5174, 0.706], ["O", 0.381, 0.1355, 0.8159], ["O", 0.96, 0.2192, 0.7803], ["O", 0.9744, 0.3891, 0.831], ["Sc", 0.557, 0.0976, 0.8102], ["O", 0.1912, 0.1621, 0.7085], ["O", 0.6458, 0.7025, 0.7113], ["O", 0.6346, 0.3586, 0.8053], ["O", 0.6725, 0.3105, 0.9623], ["O", 0.2574, 0.3469, 0.7796], ["Sc", 0.1643, 0.4881, 0.9338], ["O", 0.1458, 0.884, 0.7886], ["O", 0.0025, 0.4981, 0.9616], ["O", 0.6554, 0.2114, 0.8502], ["O", 0.6804, 0.8235, 0.9645], ["O", 0.3065, 0.5314, 0.8382], ["Al", 0.5046, 0.6908, 0.6859], ["Sc", 0.2404, 0.015, 0.741], ["Al", 0.1621, 0.0086, 0.6793], ["O", 0.1712, 0.3313, 0.9616], ["Al", 0.9586, 0.8479, 0.7833], ["O", 0.03, 0.3328, 0.7236], ["Sc", 0.6168, 0.3299, 0.7313], ["Al", 0.4477, 0.4578, 0.9248], ["Sc", 0.1112, 0.2249, 0.7467], ["Sc", 0.8249, 0.2187, 0.7458], ["Al", 0.6607, 0.489, 0.6751]]}, "structure_after_r2scan": {"lattice_angstrom": [[9.228, 5.328, 0.0], [-9.228, 5.328, 0.0], [0.0, 0.0, 44.28]], "sites_fractional": [["Si", 0.9993, 0.4997, 0.6201], ["Si", 0.1654, 0.8337, 0.6189], ["Si", 0.0019, 0.0006, 0.6203], ["Si", 0.1661, 0.3354, 0.6193], ["Si", 0.3359, 0.6709, 0.6202], ["Si", 0.3316, 0.1675, 0.6171], ["Si", 0.5022, 0.504, 0.6183], ["Si", 0.665, 0.8348, 0.6207], ["Si", 0.5003, 0.0033, 0.6184], ["Si", 0.6651, 0.3319, 0.617], ["Si", 0.8309, 0.6646, 0.6183], ["Si", 0.834, 0.1675, 0.6194], ["C", 0.1675, 0.6674, 0.6058], ["C", 0.3325, 0.0005, 0.6045], ["C", 0.1657, 0.1685, 0.6047], ["C", 0.3346, 0.5032, 0.6056], ["C", 0.5005, 0.8361, 0.6053], ["C", 0.4987, 0.3353, 0.6041], ["C", 0.6669, 0.67, 0.6049], ["C", 0.8337, 0.9992, 0.6061], ["C", 0.6669, 0.1669, 0.6042], ["C", 0.8332, 0.4992, 0.6045], ["C", 0.9986, 0.8323, 0.6051], ["C", 0.0001, 0.3346, 0.6052], ["Si", 0.1669, 0.6666, 0.5626], ["Si", 0.3331, 0.9996, 0.5619], ["Si", 0.166, 0.1669, 0.5622], ["Si", 0.3336, 0.5007, 0.5625], ["Si", 0.5001, 0.8338, 0.5624], ["Si", 0.4994, 0.3338, 0.5617], ["Si", 0.6668, 0.6677, 0.5622], ["Si", 0.8333, 0.9993, 0.5629], ["Si", 0.6668, 0.1665, 0.5619], ["Si", 0.8337, 0.4996, 0.562], ["Si", 0.9995, 0.833, 0.5624], ["Si", 0.9999, 0.3335, 0.5625], ["C", 0.1667, 0.5, 0.5479], ["C", 0.3333, 0.8333, 0.5479], ["C", 0.1667, 1.0, 0.5479], ["C", 0.3333, 0.3333, 0.5479], ["C", 0.5, 0.6667, 0.5479], ["C", 0.5, 0.1667, 0.5479], ["C", 0.6667, 0.5, 0.5479], ["C", 0.8333, 0.8333, 0.5479], ["C", 0.6667, 1.0, 0.5479], ["C", 0.8333, 0.3333, 0.5479], ["C", 0.0, 0.6667, 0.5479], ["C", 0.0, 0.1667, 0.5479], ["Si", 0.1667, 0.5, 0.5052], ["Si", 0.3333, 0.8333, 0.5052], ["Si", 0.1667, 1.0, 0.5052], ["Si", 0.3333, 0.3333, 0.5052], ["Si", 0.5, 0.6667, 0.5052], ["Si", 0.5, 0.1667, 0.5052], ["Si", 0.6667, 0.5, 0.5052], ["Si", 0.8333, 0.8333, 0.5052], ["Si", 0.6667, 1.0, 0.5052], ["Si", 0.8333, 0.3333, 0.5052], ["Si", 0.0, 0.6667, 0.5052], ["Si", 0.0, 0.1667, 0.5052], ["C", 0.1667, 0.6667, 0.4909], ["C", 0.3333, 0.0, 0.4909], ["C", 0.1667, 0.1667, 0.4909], ["C", 0.3333, 0.5, 0.4909], ["C", 0.5, 0.8333, 0.4909], ["C", 0.5, 0.3333, 0.4909], ["C", 0.6667, 0.6667, 0.4909], ["C", 0.8333, 0.0, 0.4909], ["C", 0.6667, 0.1667, 0.4909], ["C", 0.8333, 0.5, 0.4909], ["C", 0.0, 0.8333, 0.4909], ["C", 0.0, 0.3333, 0.4909], ["Si", 0.1667, 0.6667, 0.4483], ["Si", 0.3333, 0.0, 0.4483], ["Si", 0.1667, 0.1667, 0.4483], ["Si", 0.3333, 0.5, 0.4483], ["Si", 0.5, 0.8333, 0.4483], ["Si", 0.5, 0.3333, 0.4483], ["Si", 0.6667, 0.6667, 0.4483], ["Si", 0.8333, 0.0, 0.4483], ["Si", 0.6667, 0.1667, 0.4483], ["Si", 0.8333, 0.5, 0.4483], ["Si", 0.0, 0.8333, 0.4483], ["Si", 0.0, 0.3333, 0.4483], ["C", 1.0, 0.5, 0.4342], ["C", 0.1667, 0.8333, 0.4342], ["C", 0.0, 0.0, 0.4342], ["C", 0.1667, 0.3333, 0.4342], ["C", 0.3333, 0.6667, 0.4342], ["C", 0.3333, 0.1667, 0.4342], ["C", 0.5, 0.5, 0.4342], ["C", 0.6667, 0.8333, 0.4342], ["C", 0.5, 1.0, 0.4342], ["C", 0.6667, 0.3333, 0.4342], ["C", 0.8333, 0.6667, 0.4342], ["C", 0.8333, 0.1667, 0.4342], ["Si", 1.0, 0.5, 0.3914], ["Si", 0.1667, 0.8333, 0.3914], ["Si", 0.0, 0.0, 0.3914], ["Si", 0.1667, 0.3333, 0.3914], ["Si", 0.3333, 0.6667, 0.3914], ["Si", 0.3333, 0.1667, 0.3914], ["Si", 0.5, 0.5, 0.3914], ["Si", 0.6667, 0.8333, 0.3914], ["Si", 0.5, 1.0, 0.3914], ["Si", 0.6667, 0.3333, 0.3914], ["Si", 0.8333, 0.6667, 0.3914], ["Si", 0.8333, 0.1667, 0.3914], ["C", 0.1667, 0.6667, 0.3772], ["C", 0.3333, 0.0, 0.3772], ["C", 0.1667, 0.1667, 0.3772], ["C", 0.3333, 0.5, 0.3772], ["C", 0.5, 0.8333, 0.3772], ["C", 0.5, 0.3333, 0.3772], ["C", 0.6667, 0.6667, 0.3772], ["C", 0.8333, 0.0, 0.3772], ["C", 0.6667, 0.1667, 0.3772], ["C", 0.8333, 0.5, 0.3772], ["C", 0.0, 0.8333, 0.3772], ["C", 0.0, 0.3333, 0.3772], ["H", 0.1667, 0.6667, 0.353], ["H", 0.3333, 0.0, 0.353], ["H", 0.1667, 0.1667, 0.353], ["H", 0.3333, 0.5, 0.353], ["H", 0.5, 0.8333, 0.353], ["H", 0.5, 0.3333, 0.353], ["H", 0.6667, 0.6667, 0.353], ["H", 0.8333, 0.0, 0.353], ["H", 0.6667, 0.1667, 0.353], ["H", 0.8333, 0.5, 0.353], ["H", 0.0, 0.8333, 0.353], ["H", 0.0, 0.3333, 0.353], ["Si", 0.0009, 0.4984, 0.9993], ["Si", 0.1678, 0.8338, 0.9997], ["Si", 0.0032, 0.0027, 0.001], ["Si", 0.1665, 0.3299, 0.9996], ["Si", 0.3318, 0.6668, 0.9998], ["Si", 0.33, 0.1648, 0.9992], ["Si", 0.5004, 0.5008, 0.9998], ["Si", 0.6686, 0.8303, 0.0013], ["Si", 0.5001, 0.0003, 0.999], ["Si", 0.666, 0.3275, 0.999], ["Si", 0.8322, 0.6606, 0.0015], ["Si", 0.8295, 0.162, 0.9999], ["C", 0.1655, 0.6651, 0.0142], ["C", 0.3349, 0.0006, 0.0139], ["C", 0.1678, 0.1676, 0.0154], ["C", 0.3323, 0.4995, 0.0131], ["C", 0.5005, 0.833, 0.0131], ["C", 0.5004, 0.3328, 0.0126], ["C", 0.6662, 0.6636, 0.0152], ["C", 0.8335, 0.9988, 0.0146], ["C", 0.6648, 0.163, 0.0142], ["C", 0.8334, 0.4949, 0.0141], ["C", 0.9996, 0.8319, 0.0135], ["C", 0.999, 0.3303, 0.0129], ["Si", 0.1661, 0.6661, 0.0567], ["Si", 0.334, 0.0004, 0.0565], ["Si", 0.167, 0.1671, 0.0572], ["Si", 0.3329, 0.4997, 0.0565], ["Si", 0.4998, 0.8335, 0.0565], ["Si", 0.5002, 0.3332, 0.0561], ["Si", 0.6664, 0.6658, 0.0573], ["Si", 0.8334, 1.0, 0.057], ["Si", 0.6657, 0.1656, 0.0568], ["Si", 0.8334, 0.4986, 0.0567], ["Si", 0.0001, 0.8331, 0.0566], ["Si", 0.9997, 0.3326, 0.0563], ["C", 0.1667, 0.5, 0.071], ["C", 0.3333, 0.8333, 0.071], ["C", 0.1667, 1.0, 0.071], ["C", 0.3333, 0.3333, 0.071], ["C", 0.5, 0.6667, 0.071], ["C", 0.5, 0.1667, 0.071], ["C", 0.6667, 0.5, 0.071], ["C", 0.8333, 0.8333, 0.071], ["C", 0.6667, 1.0, 0.071], ["C", 0.8333, 0.3333, 0.071], ["C", 0.0, 0.6667, 0.071], ["C", 0.0, 0.1667, 0.071], ["Si", 0.1667, 0.5, 0.1137], ["Si", 0.3333, 0.8333, 0.1137], ["Si", 0.1667, 1.0, 0.1137], ["Si", 0.3333, 0.3333, 0.1137], ["Si", 0.5, 0.6667, 0.1137], ["Si", 0.5, 0.1667, 0.1137], ["Si", 0.6667, 0.5, 0.1137], ["Si", 0.8333, 0.8333, 0.1137], ["Si", 0.6667, 1.0, 0.1137], ["Si", 0.8333, 0.3333, 0.1137], ["Si", 0.0, 0.6667, 0.1137], ["Si", 0.0, 0.1667, 0.1137], ["C", 0.1667, 0.6667, 0.128], ["C", 0.3333, 0.0, 0.128], ["C", 0.1667, 0.1667, 0.128], ["C", 0.3333, 0.5, 0.128], ["C", 0.5, 0.8333, 0.128], ["C", 0.5, 0.3333, 0.128], ["C", 0.6667, 0.6667, 0.128], ["C", 0.8333, 0.0, 0.128], ["C", 0.6667, 0.1667, 0.128], ["C", 0.8333, 0.5, 0.128], ["C", 0.0, 0.8333, 0.128], ["C", 0.0, 0.3333, 0.128], ["Si", 0.1667, 0.6667, 0.1706], ["Si", 0.3333, 0.0, 0.1706], ["Si", 0.1667, 0.1667, 0.1706], ["Si", 0.3333, 0.5, 0.1706], ["Si", 0.5, 0.8333, 0.1706], ["Si", 0.5, 0.3333, 0.1706], ["Si", 0.6667, 0.6667, 0.1706], ["Si", 0.8333, 0.0, 0.1706], ["Si", 0.6667, 0.1667, 0.1706], ["Si", 0.8333, 0.5, 0.1706], ["Si", 0.0, 0.8333, 0.1706], ["Si", 0.0, 0.3333, 0.1706], ["C", 1.0, 0.5, 0.1847], ["C", 0.1667, 0.8333, 0.1847], ["C", 0.0, 0.0, 0.1847], ["C", 0.1667, 0.3333, 0.1847], ["C", 0.3333, 0.6667, 0.1847], ["C", 0.3333, 0.1667, 0.1847], ["C", 0.5, 0.5, 0.1847], ["C", 0.6667, 0.8333, 0.1847], ["C", 0.5, 1.0, 0.1847], ["C", 0.6667, 0.3333, 0.1847], ["C", 0.8333, 0.6667, 0.1847], ["C", 0.8333, 0.1667, 0.1847], ["Si", 1.0, 0.5, 0.2274], ["Si", 0.1667, 0.8333, 0.2274], ["Si", 0.0, 0.0, 0.2274], ["Si", 0.1667, 0.3333, 0.2274], ["Si", 0.3333, 0.6667, 0.2274], ["Si", 0.3333, 0.1667, 0.2274], ["Si", 0.5, 0.5, 0.2274], ["Si", 0.6667, 0.8333, 0.2274], ["Si", 0.5, 1.0, 0.2274], ["Si", 0.6667, 0.3333, 0.2274], ["Si", 0.8333, 0.6667, 0.2274], ["Si", 0.8333, 0.1667, 0.2274], ["C", 0.1667, 0.6667, 0.2417], ["C", 0.3333, 0.0, 0.2417], ["C", 0.1667, 0.1667, 0.2417], ["C", 0.3333, 0.5, 0.2417], ["C", 0.5, 0.8333, 0.2417], ["C", 0.5, 0.3333, 0.2417], ["C", 0.6667, 0.6667, 0.2417], ["C", 0.8333, 0.0, 0.2417], ["C", 0.6667, 0.1667, 0.2417], ["C", 0.8333, 0.5, 0.2417], ["C", 0.0, 0.8333, 0.2417], ["C", 0.0, 0.3333, 0.2417], ["H", 0.1667, 0.6667, 0.2659], ["H", 0.3333, 0.0, 0.2659], ["H", 0.1667, 0.1667, 0.2659], ["H", 0.3333, 0.5, 0.2659], ["H", 0.5, 0.8333, 0.2659], ["H", 0.5, 0.3333, 0.2659], ["H", 0.6667, 0.6667, 0.2659], ["H", 0.8333, 0.0, 0.2659], ["H", 0.6667, 0.1667, 0.2659], ["H", 0.8333, 0.5, 0.2659], ["H", 0.0, 0.8333, 0.2659], ["H", 0.0, 0.3333, 0.2659], ["O", 0.8271, 0.1627, 0.6556], ["Sc", 0.8822, 0.077, 0.8156], ["O", 0.3491, 0.5201, 0.7019], ["O", 0.1744, 0.3454, 0.6562], ["O", 0.7767, 0.8382, 0.8634], ["O", 0.358, 0.5358, 0.9071], ["O", 0.5236, 0.741, 0.7688], ["Al", 0.6786, 0.1504, 0.937], ["O", 0.1073, 0.9096, 0.8714], ["Sc", 0.6894, 0.0298, 0.6845], ["O", 0.6449, 0.3263, 0.6539], ["O", 0.814, 0.6367, 0.9648], ["Al", 0.3285, 0.8351, 0.9458], ["O", 0.1617, 0.174, 0.8482], ["O", 0.3249, 0.6773, 0.9623], ["O", 0.9726, 0.9518, 0.8153], ["O", 0.6015, 0.4949, 0.7628], ["Al", 0.6984, 0.681, 0.9445], ["O", 0.6292, 0.056, 0.7668], ["Sc", 0.8735, 0.2997, 0.8724], ["Sc", 0.2977, 0.642, 0.875], ["O", 0.3316, 0.8622, 0.7492], ["O", 0.3311, 0.1623, 0.6549], ["Al", 0.6826, 0.9424, 0.8697], ["O", 0.5002, 0.3934, 0.8546], ["Sc", 0.99, 0.5729, 0.8272], ["Sc", 0.8419, 0.9938, 0.9362], ["O", 0.1471, 0.69, 0.8558], ["Sc", 0.3131, 0.3548, 0.868], ["O", 0.4976, 0.7977, 0.8643], ["O", 0.1468, 0.6528, 0.7049], ["Al", 0.2463, 0.7852, 0.7839], ["O", 0.4185, 0.1922, 0.7543], ["O", 0.3963, 0.867, 0.8087], ["O", 0.7933, 0.3785, 0.7579], ["O", 0.803, 0.7849, 0.7608], ["O", 0.8089, 0.5103, 0.8556], ["O", 0.0404, 0.8573, 0.7057], ["O", 0.0221, 0.002, 0.6566], ["O", 0.311, 0.1637, 0.9633], ["Sc", 0.3261, 0.3378, 0.684], ["Sc", 0.3175, 0.8245, 0.6884], ["Al", 0.4959, 0.1659, 0.6779], ["O", 0.0747, 0.4453, 0.8957], ["O", 0.5006, 0.0155, 0.6562], ["O", 0.0335, 0.117, 0.9132], ["Sc", 0.7813, 0.668, 0.8822], ["O", 0.6899, 0.0181, 0.9094], ["Al", 0.6211, 0.6641, 0.7505], ["O", 0.6683, 0.9655, 0.8239], ["O", 0.8087, 0.1437, 0.9627], ["O", 0.7678, 0.3012, 0.9117], ["O", 0.8937, 0.6487, 0.796], ["O", 0.8148, 0.641, 0.6552], ["Al", 0.6396, 0.3582, 0.8456], ["Sc", 0.8376, 0.4862, 0.9346], ["O", 0.5044, 0.8432, 0.7079], ["O", 0.8136, 0.8124, 0.9178], ["Sc", 0.497, 0.7633, 0.8184], ["Al", 0.1136, 0.7632, 0.8887], ["O", 0.166, 0.8407, 0.6564], ["Al", 0.5116, 0.8856, 0.7485], ["O", 0.5118, 0.525, 0.9624], ["Sc", 0.1349, 0.4697, 0.6899], ["O", 0.8151, 0.0375, 0.7198], ["O", 0.869, 0.1116, 0.8614], ["O", 0.6362, 0.5381, 0.9149], ["O", 0.4983, 0.9963, 0.9596], ["Al", 0.1768, 0.1737, 0.9409], ["O", 0.9448, 0.6529, 0.9055], ["Sc", 0.43, 0.3064, 0.7899], ["O", 0.2632, 0.7725, 0.9095], ["Sc", 0.9907, 0.0144, 0.8747], ["O", 0.5165, 0.5124, 0.6564], ["O", 0.3192, 0.2811, 0.9124], ["O", 0.6344, 0.1716, 0.7061], ["Sc", 0.9724, 0.6514, 0.6869], ["O", 0.5062, 0.3327, 0.6962], ["O", 0.0155, 0.0274, 0.9646], ["Al", 0.7544, 0.4918, 0.7803], ["O", 0.0031, 0.5059, 0.6571], ["O", 0.3489, 0.6825, 0.6579], ["O", 0.0497, 0.0026, 0.7553], ["O", 0.1499, 0.6011, 0.793], ["O", 0.6466, 0.8305, 0.6582], ["Sc", 0.8768, 0.889, 0.721], ["O", 0.3312, 0.0189, 0.6987], ["Sc", 0.1857, 0.0081, 0.8294], ["Sc", 0.1519, 0.422, 0.8048], ["O", 0.1854, 0.8391, 0.9634], ["O", 0.78, 0.5127, 0.7058], ["O", 0.3856, 0.1277, 0.8158], ["O", 0.9627, 0.2123, 0.7801], ["O", 0.9799, 0.38, 0.8315], ["Sc", 0.559, 0.088, 0.8102], ["O", 0.1924, 0.1574, 0.7084], ["O", 0.6485, 0.6984, 0.7112], ["O", 0.6382, 0.3558, 0.8056], ["O", 0.674, 0.3094, 0.9623], ["O", 0.2595, 0.3368, 0.7803], ["Sc", 0.1672, 0.4886, 0.9342], ["O", 0.1487, 0.8773, 0.7886], ["O", 0.0038, 0.496, 0.9616], ["O", 0.6612, 0.2041, 0.8497], ["O", 0.6831, 0.8211, 0.9645], ["O", 0.311, 0.5241, 0.8384], ["Al", 0.5074, 0.6873, 0.6858], ["Sc", 0.2435, 0.0075, 0.7412], ["Al", 0.163, 0.0049, 0.6791], ["O", 0.1721, 0.3292, 0.9615], ["Al", 0.9615, 0.8421, 0.7835], ["O", 0.0348, 0.3281, 0.7237], ["Sc", 0.6192, 0.3241, 0.731], ["Al", 0.4488, 0.4519, 0.9252], ["Sc", 0.1149, 0.2185, 0.7468], ["Sc", 0.8301, 0.2139, 0.7458], ["Al", 0.6617, 0.4853, 0.675]]}, "definitions": "The barrier for holes is the channel's valence edge less the insulator's, and that for electrons is the insulator's conduction edge less the channel's. By our own rule, the glass's valence edge passes over one filled level for every 20 anions, which in oxides usually puts it 0.2 to 0.7 eV under the highest, and with nitrogen can put it further. Its conduction edge passes over up to as many empty levels that are spread over fewer than ten atoms.", "run_times": ["r²SCAN and HSE06 on the channel's crystal (8 atoms): 8 s on 16 vCPUs (Intel Xeon).", "melt, quench and vibrations of the glass with PET-MAD, 6 runs (115 atoms): 2,468 to 2,528 s each on 4 vCPUs (AMD EPYC).", "r²SCAN relaxation of the glass in the DFT code, 6 runs (115 atoms): 87 to 407 s each on 16 vCPUs (AMD EPYC, Intel Xeon).", "levels of the glass in the DFT code, once with HSE06 and twice with dielectric-dependent PBE0, 6 runs (115 atoms): 326 to 812 s each on 16 vCPUs (AMD EPYC, Intel Xeon).", "melt and quench of the insulator on the channel with PET-MAD, 10 runs (285 atoms): 1,227 to 1,672 s each on 16 vCPUs (AMD EPYC).", "r²SCAN relaxation of the stack in the DFT code, 10 runs (381 atoms): 193 to 464 s each on 16 vCPUs (AMD EPYC, Intel Xeon)."]}